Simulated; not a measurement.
{"formula": "Ga2S3", "space_group": "Cm", "property": "lattice thermal conductivity", "of": {"temperature_K": 300}, "method": {"name": "the phonons' Boltzmann equation with three-phonon, four-phonon and isotope scattering, and wave-like tunnelling between branches, on forces from r²SCAN+rVV10", "program": "The DFT code, phono3py 4.13 and FourPhonon 1.3, with our own scripts for the force constants", "known_error": "In our test of r²SCAN near 300 K on 44 crystals that are bonded in three dimensions, it lay typically 13% above single crystals' measured values and 50% above polycrystals', and one in ten was off by a factor of 2."}, "notes": ["The conductivity is a mean over directions, for the perfect lattice as it is at 0 K, whether or not that survives to this temperature.", "The force constants were fitted to the forces in 142 randomly displaced supercells, with Born charges found by perturbation theory with r²SCAN.", "The strongest bonds set the cubic forces' share, which says little of a loosely held atom.", "The carriers' medians are weighted by the heat that each mode carries, and that of the free path needn't be the product of the other two. These medians follow whichever modes still carry the heat, so more scattering can raise them.", "The carriers' speed along a direction is only its part that way, and the figures that name no direction are of the mean.", "Branches are counted from the lowest at each wavevector.", "The phonons' mesh has 1,190 wavevectors, and a listed mode's share of the heat is that of all its equivalent wavevectors together. The modes nearest Γ also stand for the longer waves that the mesh misses, so their shares, and those of the lowest frequencies, depend on the mesh.", "Tunnelling between branches is in the conductivity, and is left out of the shares of the heat and of the medians.", "The grains' walls are taken to scatter every phonon. The values by axis within one grain include tunnelling.", "An element's sites are numbered in the order in which the structure lists them.", "Wavevectors q are in the reciprocal axes of the conventional cell.", "The remaining notes are on the crystal's structure and ground state.", "The gap in r²SCAN+rVV10 is typically 20 to 30% too narrow, by our tests."], "caution": "The crystal's structure or ground state is in some doubt; see the notes after the results.", "structure": {"cell": {"a": 15.758, "b": 3.666, "c": 8.907, "beta": 114.42}, "sites": [["Ga", "2a", 0, 0, 0], ["Ga", "2a", 0.0603, 0, 0.418], ["Ga", "2a", 0.296, 0, 0.6751], ["Ga", "2a", 0.6419, 0, 0.8133], ["S", "2a", 0.1999, 0, 0.4146], ["S", "2a", 0.2399, 0, 0.8783], ["S", "2a", 0.5289, 0, 0.5553], ["S", "2a", 0.5967, 0, 0.0264], ["S", "2a", 0.8942, 0, 0.7275], ["S", "2a", 0.9368, 0, 0.1767]], "relaxed_in": "r²SCAN+rVV10", "starting_structure": "a calculated one from the Alexandria database"}, "values": {"conductivity_W_per_m_K": 8.7, "conductivity_by_axis_W_per_m_K": {"a": 3.9, "b": 17, "c": 4.9}, "principal_conductivities_W_per_m_K": [3.8, 5.5, 17], "isotopically_pure_conductivity_W_per_m_K": 8.8, "conductivity_in_100_nm_grains_W_per_m_K": 5.1, "conductivity_by_axis_within_one_100_nm_grain_W_per_m_K": {"a": 1.8, "b": 11, "c": 2.1}, "frequency_below_which_heat_is_carried_in_100_nm_grains_cm-1": {"50%": 70, "90%": 131}, "percent_of_heat_by_the_lowest_three_branches_in_100_nm_grains": 54, "lattice_thermal_diffusivity_mm2_per_s": 5.6, "isochoric_heat_capacity_MJ_per_m3_K": 1.56, "heat_carriers": {"median_free_path_nm": 59, "median_speed_km_per_s": 2.2, "median_lifetime_ps": 24, "percent_of_heat_capacity_that_carries_half_the_heat": 1.9}, "heat_carriers_along_the_best_direction": {"median_speed_km_per_s": 2.1, "median_lifetime_ps": 18, "percent_of_heat_capacity_that_carries_half_the_heat": 2.8}, "heat_carriers_along_the_worst_direction": {"median_speed_km_per_s": 1.5, "median_lifetime_ps": 50, "percent_of_heat_capacity_that_carries_half_the_heat": 0.23}, "frequency_below_which_heat_is_carried_cm-1": {"50%": 48, "90%": 120}, "percent_of_heat_by_frequency_cm-1": {"0 to 20": 15, "20 to 40": 26, "40 to 60": 18, "60 to 80": 13, "80 to 100": 10, "100 to 120": 8, "120 to 140": 6, "over 140": 4}, "percent_of_heat_by_branch": {"1": 24, "2": 24, "3": 21, "4": 4, "5": 3, "6": 4, "7 to 30": 20}, "modes_that_carry_the_most_heat": [{"branch": 3, "at": "q = (1/5, 0, 0)", "equivalent_wavevectors": 2, "frequency_cm-1": 15, "speed_km_per_s": 3.7, "lifetime_ps": 210, "percent_of_heat": 1.6}, {"branch": 3, "at": "q = (0, 1/17, 1/7)", "equivalent_wavevectors": 4, "frequency_cm-1": 34, "speed_km_per_s": 4.6, "lifetime_ps": 60, "percent_of_heat": 1.5}, {"branch": 3, "at": "q = (1/5, 1/17, 0)", "equivalent_wavevectors": 4, "frequency_cm-1": 34, "speed_km_per_s": 4.9, "lifetime_ps": 49, "percent_of_heat": 1.3}, {"branch": 3, "at": "q = (0, 1/17, 0)", "equivalent_wavevectors": 2, "frequency_cm-1": 30, "speed_km_per_s": 5.2, "lifetime_ps": 68, "percent_of_heat": 1.3}, {"branch": 3, "at": "q = (1/5, 1/17, −1/7)", "equivalent_wavevectors": 4, "frequency_cm-1": 36, "speed_km_per_s": 4.8, "lifetime_ps": 50, "percent_of_heat": 1.3}, {"branch": 2, "at": "q = (0, 0, 1/7)", "equivalent_wavevectors": 2, "frequency_cm-1": 12, "speed_km_per_s": 2.6, "lifetime_ps": 280, "percent_of_heat": 1.3}, {"branch": 2, "at": "q = (0, 1/17, 0)", "equivalent_wavevectors": 2, "frequency_cm-1": 14, "speed_km_per_s": 3.2, "lifetime_ps": 170, "percent_of_heat": 1.2}, {"branch": 3, "at": "q = (1/5, 0, −1/7)", "equivalent_wavevectors": 2, "frequency_cm-1": 21, "speed_km_per_s": 3.5, "lifetime_ps": 140, "percent_of_heat": 1.1}], "heat_capacity_weighted_anharmonic_linewidth_percent_of_frequency": 0.88, "cubic_forces_at_classical_thermal_displacements_percent_of_harmonic": 17, "four_phonon_percent_of_heat_carrying_phonons_scattering": 14, "tunnelling_percent_of_conductivity": 1}, "ground_state": {"method": "r²SCAN+rVV10", "program": "dft", "energy_above_hull_meV_per_atom": 21, "magnetic_order": "none"}, "notes_on_the_results": {"notes": ["The direction of the lowest principal value lies 11° from a.", "The conductivity would be 26% higher without four-phonon scattering, and 4% lower in the relaxation-time approximation.", "Our own correction for the longest sound waves, which phono3py's mesh samples poorly, gives 9% of the conductivity.", "By the fitted force constants, the lowest optical mode at Γ is 63 cm⁻¹, moving the atoms mostly along b, with 74% of its kinetic energy on S (36% on S6 and 32% on S1) and 26% on Ga (12% on Ga2); and the lowest mode of the waves that double the cell, at q = (1, 0, 1/2), is 28 cm⁻¹, with 60% of its kinetic energy on Ga (18% on Ga3 and 18% on Ga1) and 40% on S. Under 40 cm⁻¹ the fit can be off by tens of cm⁻¹, and can hide a weak instability. A mode can be low because its atoms are heavy, so these shares needn't show which atom is held most loosely.", "A separate calculation of its harmonic spectrum, by frozen waves, found no imaginary mode at its own wavevectors.", "The remaining notes are on the crystal's structure and ground state.", "The crystal lies 21 meV per atom above another structure of this formula, a measured one (COD 8101056) in space group Cc."]}, "run_times": {"this_property": ["Drawing of randomly displaced supercells: 2 s on 4 vCPUs (AMD EPYC).", "r²SCAN+rVV10 single point, 120 runs: from 6 s (40 atoms, 2×2×2 k-mesh) to 19 s (50 atoms, 18 k-points) on 16 vCPUs (AMD EPYC), summing to 19 min.", "r²SCAN+rVV10 single point, 26 runs (30 atoms, 2×2×2 k-mesh): 12 to 18 s each on 4 vCPUs (AMD EPYC), summing to 6.2 min.", "r²SCAN DFPT permittivity and Born charges with their ground state (10 atoms, 81 k-points, further k-points of its own for the field's response): 31 s on 16 vCPUs (AMD EPYC).", "phono3py and FourPhonon, phonon Boltzmann transport with three-phonon scattering and randomly sampled four-phonon processes, after a fit of force constants to given forces (10 atoms, 1,190 three-phonon q-points): 9.1 min on 16 vCPUs (AMD EPYC).", "Together these used 8.1 vCPU-hours."]}}